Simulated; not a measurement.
{"formula": "YZnInSe3", "space_group": "Cmcm", "property": "Seebeck coefficient against doping and temperature", "of": {"carriers": "holes"}, "method": {"name": "Boltzmann equation at a constant relaxation time, on r²SCAN's bands with spin–orbit coupling and without rVV10", "program": "The DFT code and BoltzTraP2 26.3.1", "known_error": "In our only tests with gaps over 1 eV in r²SCAN, on three oxides and TiCoSb, whose gaps reach 2.2 eV, it fell short of all 14 measured coefficients, typically by a third. Our checks add no k-points between the lines that a note describes, so a value can occasionally be off by several times what they show, above all where many bands cross near an edge, as in a supercell."}, "notes": ["Each mass is that of one parabolic band with as many holes and the same conductivity or Seebeck coefficient.", "The values without an axis are for grains of all orientations side by side.", "While one sign of carrier conducts, the coefficient depends on how the relaxation time changes with energy, and not on its length. The second set of values has scattering in proportion to the density of states, which in doped crystals missed measurements by more, nearly always falling short, and sometimes had the wrong sign.", "The highest power factor is sought among the dopings of 10¹⁷ to 10²¹ per cm³ that give the coefficient the carriers' own sign, and leave the Fermi level within 0.5 eV of the gap.", "Doping only moves the Fermi level in the static crystal's bands, which is crude at 10²¹ per cm³. Phonon drag and polarons are left out, and whether the crystal can be so doped or so heated isn't calculated.", "The remaining notes are on the crystal's structure and ground state.", "The gap in r²SCAN+rVV10 is typically 20 to 30% too narrow, by our tests."], "structure": {"cell": {"a": 4.067, "b": 14.257, "c": 10.819}, "sites": [["Y", "4a", 0, 0, 0], ["Zn", "4c", 0, 0.4617, 0.25], ["In", "4c", 0, 0.7504, 0.25], ["Se", "4c", 0, 0.0675, 0.25], ["Se", "8f", 0, 0.3673, 0.0628]], "relaxed_in": "r²SCAN+rVV10", "starting_structure": "a calculated one from the Open Quantum Materials Database"}, "values": {"net_doping_per_cm3": [1e+18, 1e+19, 1e+20, 1e+21], "seebeck_coefficient_microvolt_per_K": {"300 K": [509, 312, 131, 22], "600 K": [592, 394, 202, 54], "900 K": [639, 441, 246, 84]}, "seebeck_coefficient_with_scattering_by_density_of_states_microvolt_per_K": {"300 K": [478, 281, 95, 8], "600 K": [546, 348, 155, 18], "900 K": [588, 390, 195, 40]}, "seebeck_coefficient_by_axis_microvolt_per_K": {"a": {"300 K": [518, 322, 140, 33], "600 K": [609, 412, 220, 69], "900 K": [662, 464, 269, 100]}, "b": {"300 K": [525, 328, 143, -25], "600 K": [588, 390, 190, 17], "900 K": [620, 422, 223, 69]}, "c": {"300 K": [494, 297, 116, 20], "600 K": [576, 378, 188, 42], "900 K": [624, 426, 232, 64]}}, "conductivity_over_relaxation_time_1e18_per_ohm_m_s": {"300 K": [0.035, 0.35, 3.6, 26], "600 K": [0.035, 0.35, 3.5, 25], "900 K": [0.032, 0.32, 3.2, 24]}, "conductivity_over_relaxation_time_by_axis_1e18_per_ohm_m_s": {"a": {"300 K": [0.037, 0.38, 4.1, 43], "600 K": [0.041, 0.41, 4.2, 41], "900 K": [0.042, 0.42, 4.2, 39]}, "b": {"300 K": [0.022, 0.22, 2.5, 8.5], "600 K": [0.023, 0.23, 2.3, 9.5], "900 K": [0.02, 0.2, 1.9, 10]}, "c": {"300 K": [0.047, 0.47, 4.3, 26], "600 K": [0.041, 0.41, 3.8, 24], "900 K": [0.035, 0.35, 3.3, 22]}}, "undoped_seebeck_coefficient_microvolt_per_K": {"900 K": null}, "undoped_seebeck_coefficient_with_scattering_by_density_of_states_microvolt_per_K": {"900 K": 732}, "undoped_seebeck_coefficient_by_axis_microvolt_per_K": {"a": {"900 K": -255}, "b": {"900 K": -151}, "c": {"900 K": 582}}, "undoped_conductivity_over_relaxation_time_1e18_per_ohm_m_s": {"900 K": 0.00016}, "undoped_conductivity_over_relaxation_time_by_axis_1e18_per_ohm_m_s": {"a": {"900 K": 0.00025}, "b": {"900 K": 0.00011}, "c": {"900 K": 0.00012}}, "undoped_carriers_of_each_sign_per_cm3": {"900 K": 2500000000000000.0}, "fermi_level_below_the_valence_band_top_eV": {"300 K": [-0.09, -0.03, 0.06, 0.29], "600 K": [-0.23, -0.11, 0.03, 0.29], "900 K": [-0.4, -0.22, -0.02, 0.27]}, "conductivity_mass_in_electron_masses": {"300 K": [0.8, 0.8, 0.78, 1.1], "600 K": [0.81, 0.81, 0.81, 1.1], "900 K": [0.87, 0.87, 0.89, 1.2]}, "seebeck_mass_in_electron_masses": {"300 K": [1.1, 1.1, 1.1, 0.73], "600 K": [1.1, 1.1, 1.1, 0.9], "900 K": [1.0, 1.0, 1.0, 0.99]}, "highest_power_factor_over_relaxation_time_1e10_W_per_m_K2_s": {"300 K": 6.3, "600 K": 15, "900 K": 23}, "doping_at_that_power_factor_per_cm3": {"300 K": 1e+20, "600 K": 2e+20, "900 K": 3e+20}, "seebeck_coefficient_at_that_power_factor_microvolt_per_K": {"300 K": 124, "600 K": 155, "900 K": 164}, "gap_of_these_bands_eV": 1.84}, "ground_state": {"method": "r²SCAN+rVV10", "program": "dft", "energy_above_hull_meV_per_atom": 60, "magnetic_order": "none"}, "notes_on_the_results": {"notes": ["The bands have a gap of 1.84 eV, against a gap of 1.86 eV without spin–orbit coupling.", "Within 0.3 eV of their top, the valence bands have maxima at the zone-boundary point k = (0, 1, 0) (one valley) and at Γ (one valley, 0.08 eV lower). Here k is in the reciprocal axes of the conventional cell. Valleys with a barrier of under 15 meV between them count as one. Where two bands cross, the interpolation can make the crossing look like a valley.", "The sums count the calculated bands' states within 1.2 eV of the band edges, with BoltzTraP2's limit on the Fermi function's argument (fd._FD_XMAX) set to 60. For the second set, our script finds the mean squared velocity at each energy in bins of 0.005 meV, on up to eight randomly shifted k-meshes.", "BoltzTraP2 interpolated the bands from 705 k-points that symmetry leaves distinct, and misses further points near the edges by about 1 meV. The crystal's lattice planes lie up to 10.8 Å apart, so each k-point near a band edge was put on a line of 12 across the zone, at right angles to those planes. As a check, the sums were repeated with lines of half as many, and with a Fourier series that is smoother from one line to the next, each time with other random shifts. That changes the given tables of Seebeck coefficients and conductivities by 5% or less, with a coefficient's size taken as at least 86 μV/K and at most 500. Any that it changes by over 5%, or doesn't give, is null, as is an axis's coefficient wherever its conductivity is. So is any mass or power factor that rests on one, or itself changes by over 10%, or whose best doping isn't settled.", "The undoped values hang on the gap, and the coefficient above all on the assumption that electrons and holes have the same relaxation time. At 900 K they hold only for a perfect crystal, since a real one's defects can outnumber so few carriers. At 300 and 600 K so few carriers cross the gap that they aren't given."]}, "run_times": {"this_property": ["r²SCAN single point, 2 runs (12 atoms): 10 s (48 k-points) and 18 s (144 k-points) on 4 vCPUs (AMD EPYC).", "r²SCAN single point with band energies, 3 runs (12 atoms, 48 k-points): from 9 s (bands at 8 k-points) to 21 s (bands at 52 k-points) on 4 vCPUs (AMD EPYC), summing to 43 s.", "r²SCAN+SOC single point with band energies, 4 runs (12 atoms, 48 k-points): from 26 s (bands at 34 k-points) to 2.9 min (bands at 154 k-points) on 16 vCPUs (Intel Xeon), summing to 7.2 min.", "r²SCAN+SOC single point with band energies, 2 runs (12 atoms, 48 k-points): 76 s (bands at 151 k-points) and 2.1 min (bands at 152 k-points) on 16 vCPUs (Intel Xeon).", "BoltzTraP2, band interpolation and Boltzmann transport, 3 runs (12 atoms, 12 bands): from 34 s (705 irreducible k-points) to 39 s (550 irreducible k-points) on 4 vCPUs (AMD EPYC), summing to 1.8 min.", "BoltzTraP2, band interpolation and search for valleys (12 atoms, 12 bands, 408 irreducible k-points): 2 s on 4 vCPUs (AMD EPYC).", "Together these used 3.0 vCPU-hours."]}}